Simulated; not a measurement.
{"formula": "Sr6Cr2RuO12", "space_group": "C2/m", "property": "relaxed structure and formation energy", "method": {"name": "r²SCAN", "program": "dft", "known_error": "On oxides and halides in our tests, it missed measured formation enthalpies by 0.07 eV per atom and volumes by 1% on average. Its competing phases and elements may have used any of our builds. Put on one zero, their energies agreed within 0.13 meV per atom in nine of ten, but about one magnetic run in fifty ended in another state."}, "notes": ["A learned potential took the relaxation's first steps, and DFT finished it. No distortion of lower symmetry was looked for, except any that an order of spins or orbitals brings, so the crystal may be unstable against one.", "The hull is built from a list of measured and predicted phases of these elements, in the same method. Most of those were relaxed by a learned potential and then loosely by DFT, which in a few left the potential's cell as it was.", "In our tests the cohesive energies of 22 transition metals missed by 0.4 eV per atom on average, and a compound carries its elements' errors in proportion.", "The states at the Fermi level are averaged over about 0.1 eV.", "A label such as Sr1 counts that element's sites, in the structure's order.", "Our list of phases has no other structure of this formula, so none was compared.", "Without a U, r²SCAN can turn an insulating oxide or halide with moments into a metal.", "The calculation leaves out spin–orbit coupling, which is strong on Ru, and can change or remove the moments, and with them the order and any gap.", "r²SCAN can give a metal moments that are too large, or that the real one lacks, and can choose the wrong order."], "caution": "Some of these results are doubtful; see the notes after them.", "structure": {"cell": {"a": 16.181, "b": 5.393, "c": 6.891, "beta": 113.02}, "sites": [["Sr", "4i", 0.1213, 0, 0.7099], ["Sr", "4i", 0.2186, 0, 0.2937], ["Sr", "4i", 0.451, 0, 0.7048], ["Cr", "4i", 0.3321, 0, 0.9995], ["Ru", "2a", 0, 0, 0], ["O", "4e", 0.25, 0.25, 0], ["O", "4i", 0.0525, 0, 0.3171], ["O", "4i", 0.2798, 0, 0.6832], ["O", "4i", 0.3858, 0, 0.3177], ["O", "8j", 0.0842, 0.2523, 1.0002]], "relaxed_in": "r²SCAN", "before_relaxation": {"source": "a guess, made by putting other elements into another crystal's structure, and relaxing or resizing it with learned potentials", "space_group": "C2/m", "cell": {"a": 16.302, "b": 5.434, "c": 6.841, "beta": 113.38}, "sites": [["Sr", "4i", 0.1221, 0, 0.7122], ["Sr", "4i", 0.2184, 0, 0.2907], ["Sr", "4i", 0.4512, 0, 0.7068], ["Cr", "4i", 0.3324, 0, 0.9997], ["Ru", "2a", 0, 0, 0], ["O", "4e", 0.25, 0.25, 0], ["O", "4i", 0.053, 0, 0.3177], ["O", "4i", 0.2807, 0, 0.6831], ["O", "4i", 0.3863, 0, 0.3178], ["O", "8j", 0.0837, 0.2512, 0.9994]]}}, "values": {"formation_energy_eV_per_atom": -2.685, "energy_above_hull_meV_per_atom": 3, "cohesive_energy_eV_per_atom": 5.45, "band_gap_eV": 0.0, "states_at_fermi_level_per_eV_per_atom": 0.17, "unenhanced_sommerfeld_coefficient_mJ_per_K2_per_mol_of_atoms": 0.39, "density_g_per_cm3": 5.54, "volume_Å3_per_atom": 13.18, "magnetic_order": "ferrimagnetic", "kind_of_order_is_decided_in_this_method": false, "net_moment_μB_per_formula_unit": 2.0, "dimensions_of_bonding": 3, "is_polar": false, "nearest_neighbours_Å": {"Cr–O": 1.89, "Ru–O": 1.93, "Sr–O": 2.46}, "neighbours": {"Sr1, Sr2 and Sr3": "9 O at 2.46 to 2.75 Å", "Cr": "6 O at 1.89 to 2.02 Å [CrO₆ octahedron]", "Ru": "6 O (4 at 1.93 and 2 at 2.01 Å) [RuO₆ octahedron]", "O1": "2 Cr at 1.89 Å (180° apart) and 4 Sr (2 at 2.63 and 2 at 2.64 Å)", "O2": "1 Ru at 2.01 Å and 5 Sr (1 at 2.49, 2 at 2.70 and 2 at 2.75 Å)", "O3 and O4": "1 Cr at 2.01 to 2.02 Å and 5 Sr at 2.46 to 2.72 Å", "O5": "1 Cr at 1.90 Å, 1 Ru at 1.93 Å (Cr–O–Ru 180°) and 4 Sr (3 at 2.67 and 1 at 2.69 Å)"}, "shortest_distances_of_other_pairs_Å": {"Sr–Cr": 3.21, "Sr–Ru": 3.28, "Sr–Sr": 3.7, "Cr–Cr": 3.79, "Cr–Ru": 3.83}, "lowest_mixture_of_other_formulas": [{"formula": "Sr8Cr3RuO16", "space_group": "I4/mmm", "share_of_atoms": 0.667, "formation_energy_eV_per_atom": -2.718, "structure_is_by_analogy": true}, {"formula": "Sr4CrRuO8", "space_group": "Cmmm", "share_of_atoms": 0.333, "formation_energy_eV_per_atom": -2.628, "structure_is_by_analogy": true}], "energy_above_that_mixture_meV_per_atom": 3}, "notes_on_the_results": {"notes": ["Through its 9 O, Sr1 shares faces with 5 Sr, 3 Cr and 1 Ru, edges with 4 Sr, and corners with 8 Sr and 1 Ru. Through its 9 O, Sr2 shares faces with 5 Sr, 3 Cr and 1 Ru, edges with 4 Sr, and corners with 8 Sr and 1 Cr. Through its 9 O, Sr3 shares faces with 5 Sr, 2 Cr and 2 Ru, edges with 4 Sr, and corners with 8 Sr and 1 Cr. Through its 6 O, Cr shares faces with 8 Sr, and corners with 2 Sr, 2 Cr (Cr–O–Cr 180°) and 2 Ru. Through its 6 O, Ru shares faces with 8 Sr, and corners with 2 Sr and 4 Cr.", "The formation energy is relative to fcc Sr (ferromagnetic in r²SCAN, unlike the real metal; the moments lower that metal by about 8 meV per Sr atom), antiferromagnetic bcc Cr, hcp Ru and O₂ molecules.", "The relaxed crystal is itself among the listed phases, one built by analogy with a form of Sr₆RuIr₂O₁₂.", "The magnetic order is undecided, since the lowest states are too close to rank with confidence.", "Its Fermi level lies about 0.3 eV below a gap of about 0.5 eV, with 1 hole between them for every 21 atoms."]}, "run_times": {"relaxation_and_ground_state": ["The learned potential PET-OMat, first guess at the structure, which DFT may not use (21 atoms): 10 s on 4 vCPUs (Intel Xeon).", "r²SCAN single point (21 atoms, 36 k-points, spin-polarised): 40 s on 4 vCPUs (Intel Xeon).", "r²SCAN single point, 31 runs: from 10 s (21 atoms, 100 k-points, spin-polarised, light settings) to 2.4 min (42 atoms, 168 k-points, spin-polarised) on 16 vCPUs, summing to 23 min.", "r²SCAN relaxation, 6 runs: from 22 s (21 atoms, 144 k-points, spin-polarised, 7 steps) to 4.5 min (42 atoms, 100 k-points, spin-polarised, 8 steps) on 16 vCPUs, summing to 10 min.", "r²SCAN single point with band energies, 2 runs (21 atoms, 360 k-points, spin-polarised): 26 s (bands at 48 k-points) and 1.9 min (bands at 237 k-points) on 16 vCPUs.", "Together these used 9.5 vCPU-hours."]}}